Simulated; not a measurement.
{"formula": "In2O3", "space_group": "Ia-3", "property": "point defect", "of": {"defect": "interstitial Cu"}, "method": {"name": "DD-RSH-CAM supercell at one k-point, with the atoms relaxed from where r²SCAN left them after a search in PBEsol, and corrected for its size, with r²SCAN's changes of energy in a larger supercell of 160 atoms", "program": "VASP 6.6.1, with our DFT code for the band gap and the permittivities, and pydefect 0.10.1 for the correction", "known_error": "Only four levels of V to Ni in semiconductors were checked, which were 0.5 eV from measured ones on average and up to 1.2; those tests had no larger supercell and no relaxation in the hybrid. This method failed a later check on impurities of many sorts, though it would have passed without the cases in Ge. It missed 6 of 24 measured levels, and we allowed at most a fifth. With each missed one put at a band edge, it was off by 19% of the gap on average, and a guess of mid-gap by 28%. That leaves out 82 more, which it hadn't settled or hadn't been run for. Of the 17 in hosts other than Ge it missed 3, and was off by 14%, against that guess's 25%."}, "notes": ["Where Cu has a partly filled d or f shell, its levels are less sure, since its starting structures and spins come from semilocal functionals, and a hybrid too can misplace such a shell.", "Each charge's spin was chosen at a k-point that splits degenerate levels, and in PBEsol unless another came close there, so a higher one may be the true one. Only its likeliest places were calculated, so a lower one may have been missed. Only the nearest neighbours are listed, so longer bonds may be left out.", "The remaining notes are on the crystal's structure and ground state.", "The gap of an oxide of Zn, Cd, In or tetravalent Sn in r²SCAN is often half the real one."], "caution": "Some of these results are doubtful; see the notes after them.", "values": {"host_band_gap_eV": 3.7, "stable_charges": [3, 2, 1, 0], "transition_levels": [{"charges": "+3/+2", "above_valence_band_eV": 0.36, "below_conduction_band_eV": 3.33}, {"charges": "+2/+1", "above_valence_band_eV": 3.11, "below_conduction_band_eV": 0.59}, {"charges": "+1/0", "above_valence_band_eV": 3.67, "below_conduction_band_eV": 0.03, "kind": "shallow donor"}], "capture_of_a_carrier": {"charge_before": 1, "captures": "hole", "zero_phonon_line_eV": 3.11, "relaxation_energy_eV": 1.28, "mean_phonon_energy_meV": 54, "huang_rhys_factor": 24.0, "classical_barrier_to_nonradiative_capture_eV": 0.65, "emission_peak_if_radiative_eV": 1.83, "emission_width_at_300_K_eV": 0.7}}, "structure": {"cell": {"a": 10.158}, "sites": [["In", "8a", 0, 0, 0], ["In", "24d", 0.2839, 0, 0.25], ["O", "48e", 0.0954, 0.1402, 0.6321]], "relaxed_in": "r²SCAN", "starting_structure": "a measured one from the Crystallography Open Database"}, "ground_state": {"method": "r²SCAN", "program": "our DFT code", "energy_above_hull_meV_per_atom": 0, "magnetic_order": "none"}, "notes_on_the_results": {"notes": ["Charges from +3 to −1 were calculated, in a supercell of 80 atoms whose images lie 10.2 Å apart. There, at one mean-value k-point, away from Γ, VASP relaxed 17 defect structures with PBEsol, and then, with r²SCAN, the best at each charge that the defect held. A relaxation stops, often at its first step in the second functional, once it is predicted to gain under 4 meV more in the first or 8 meV in the second, and that gain is counted. One that runs out of steps may have up to 50 meV left. The size correction (after Kumagai and Oba) uses a static permittivity of 10.5.", "VASP then relaxed the perfect cell and four of the defect's structures in DD-RSH-CAM, on the same lattice. The perfect cell's atoms moved by up to 0.02 Å, which gained 0.05 eV, and the defect's structures were given the same moves beforehand. The valence-band top is the perfect cell's highest level, moved by r²SCAN's step from its k-point to the true top. The gap of 3.70 eV is DD-RSH-CAM's by our DFT code on r²SCAN's structure, plus the 0.01 eV by which relaxing widened it at the cell's k-point. DD-RSH-CAM's share of exact exchange falls from 100% at short range to 23% at long range, which is the inverse of the crystal's electronic permittivity, and is half way between at 0.3 Å.", "With r²SCAN, VASP also relaxed the states that are stable or nearly so in a larger supercell, of 160 atoms whose images lie 14.4 Å apart, and corrected them likewise. That changed their energies by +0.06 eV at +3, −0.17 eV at +2 and 0.00 eV at +1. DD-RSH-CAM wasn't run in that cell, and its energies at those charges are given the same changes. A still larger cell might move a level by up to as much again, either way.", "As the Fermi level rises through the gap, the defect's charge goes from +3 to +2, then +1, then 0. (+3/+2) lies 0.36 eV above the valence-band top and 3.33 eV below the conduction-band bottom. (+2/+1) lies 3.11 eV above the valence-band top and 0.59 eV below the conduction-band bottom. (+1/0) is shallow: no deeper state of its electron was found, and a hydrogen-like model with a calculated band mass of 0.21 free-electron masses binds it by roughly 0.026 eV. No negative state was found to be stable in the gap.", "Counting from the valence-band top, the study from r²SCAN's energies, in HSE06's gap of 2.6 eV, has (+3/+2) at 0.29 eV; (+2/+1) at 1.53 eV; (+1/0) shallow, about 0.026 eV from the conduction-band bottom by a hydrogen-like model. That puts (+3/+2) 2.31 eV and (+2/+1) 1.07 eV below HSE06's conduction-band bottom.", "At a charge of +1, it has 6 O at 2.17 to 2.44 Å and 4 In at 2.46 to 2.59 Å. At a charge of +2, with one unpaired electron and 85% of the atoms' spin on one Cu, it has 6 O at 1.99 to 2.40 Å. At a charge of +3, with two unpaired electrons and 55% of the atoms' spin on one Cu, it has 6 O at 2.00 Å.", "In DD-RSH-CAM some of the charge is in a band at a charge of 0, so that state is left out.", "The defect's own relaxation in DD-RSH-CAM gained 0.37 eV at +3, 0.06 eV at +2 and 0.02 eV at +1.", "At a charge of +1 the defect can capture a hole from the valence-band top, which frees 3.11 eV. The atoms then move, by 2.6 amu^½ Å in mass-weighted distance, and give 1.28 eV to phonons, so the emission peaks at 1.83 eV. Of that relaxation, 0.31 eV is the correction for the cell's size, mostly for the ions' polarisation beyond it. The motion and its forces are only those within the cell. By the forces that set off that motion, the phonons' mean energy is 54 meV, and so the Huang–Rhys factor is 24. That makes the band 0.62 eV wide at half its height in the cold, and 0.70 eV at 300 K. The two states' parabolas cross 0.65 eV up, which is the classical barrier to capture without light. Any error in DD-RSH-CAM's gap passes into these energies. Stiff modes rule the phonons' mean energy, so the Huang–Rhys factor is a lower bound. This isn't the light of a transition within Cu's own d or f shells, which wasn't calculated. This hybrid's light wasn't checked against measurement.", "These further numbers aren't settled. A state at a charge of 0 isn't counted, since some of the charge is in a band. If it is counted, then by DD-RSH-CAM's own states, at +3, +2, +1 and 0, (+1/0) lies 0.29 eV inside the conduction band. The energy of so spread an electron depends on the cell. At its one k-point, the perfect crystal's lowest empty level lies 0.98 eV above the conduction-band bottom, and the electron gains up to 0.41 eV by exchange with itself.", "A shallow level's depth isn't the hybrid's own, since the model takes its mass and permittivity from the study in r²SCAN. In the study in r²SCAN, the last hole at a charge of +3 is bound hardly more deeply, if at all, than one that traps itself in the perfect crystal, which gains 0.34 eV with its self-interaction avoided. So it may belong or pass to the host, and that charge may not be stable. In our tests on nine oxides of Zn, Cd or main-group metals, DD-RSH-CAM's gap was always wider than the measured one, by 0.7 eV on average. So this gap may be too wide, and levels may lie nearer one edge or both than is given.", "The functionals r²SCAN, HSE06 and DD-RSH-CAM agree that this defect can turn positive (a donor level), but not on its charges: in r²SCAN and DD-RSH-CAM it is stable at a charge of +3, +2, +1 and 0; in HSE06 at +2, +1 and 0. A level counts here however deep it is, and needn't dope the crystal. Of the levels that can be compared, (+2/+1) differs most: r²SCAN, HSE06 and DD-RSH-CAM put it 58%, 56% and 84% of the way up their gaps, and differ by 28% of the gap. These results aren't independent: each hybrid starts from r²SCAN's structures and spins and tries no other charge, and r²SCAN takes HSE06's band edges.", "Across a series of dopants between the atoms in this crystal, r²SCAN and HSE06 agree on the trend of the levels that both give as values. Among 5 dopants, 11 pairs of those levels have the same charges and lie at least 5% of the gap apart in some functional, and both put 11 of these pairs in the same order. That leaves out any level that one of them doesn't settle, on which they may agree less. On whether a dopant can turn positive, negative, both or neither anywhere in the gap, they agree for 7 of the 7 whose stable charges both give. DD-RSH-CAM has too few of those levels to be compared."]}, "run_times": {"this_property": ["Our DFT code, r²SCAN DFPT permittivity and Born charges with their ground state (40 atoms, 3×3×3 k-mesh, further k-points of its own for the field's response): 66 s on 16 vCPUs (AMD EPYC).", "Our DFT code, RPA@r²SCAN dielectric matrix at one q-point with its ground state (40 atoms, 1 k-point, 2,186 empty bands, 100 eV screening cutoff): 75 s on 16 vCPUs (AMD EPYC).", "Our DFT code, DD-RSH-CAM single point (40 atoms, 3×3×3 k-mesh): 2.2 min on 16 vCPUs (AMD EPYC).", "Our DFT code, DD-RSH-CAM's screened stand-in single point with band energies (40 atoms, 3×3×3 k-mesh, bands at 4 k-points): 3.5 min on 32 vCPUs (AMD EPYC).", "Our DFT code, r²SCAN single point (40 atoms, 3×3×3 k-mesh): 7 s on 4 vCPUs (AMD EPYC).", "Our DFT code, HSE06 single point with band energies (40 atoms, 3×3×3 k-mesh, bands at 4 k-points): 1.7 min on 32 vCPUs (AMD EPYC).", "Our DFT code, r²SCAN single point with band energies (40 atoms, 32 k-points, bands at 4 k-points): 18 s on 4 vCPUs (AMD EPYC).", "Our DFT code, r²SCAN DFPT Γ-point phonons, permittivity and Born charges with their ground state (40 atoms, 3×3×3 k-mesh, further k-points of its own for the field's response): 2.6 min on 16 vCPUs (AMD EPYC).", "pydefect, finite-size charge corrections, 27 runs: 2 to 4 s each on 4 vCPUs (AMD EPYC), summing to 84 s.", "Its runs, timed or not, include those on the perfect crystal, and the semilocal search for the defect's structures."]}}